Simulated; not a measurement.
{"formula": "SrCuOSe", "space_group": "P6_3mc", "property": "orbital make-up of the electronic states", "method": {"name": "r²SCAN, with Löwdin's projections of the states", "program": "our DFT code", "known_error": "In our tests on 61 crystals, our DFT code and VASP agreed within 0.05 eV on a centre and 1 point on a share nine times in ten, but another choice of orbitals often changes a share by 10 to 60% of itself, and typically moves a centre by 0.1 eV, or by 0.3 for an early metal's d and 0.7 for a metal's p."}, "notes": ["Our DFT code projects the states on free atoms' orbitals, made orthogonal by Löwdin's method, and our own script averages over energy, so counts and shares are approximate.", "A shell's centre is the mean energy of the middle 80% of its filled states, over all its element's atoms, and its marks are the means around their 10% and 90% points. Its count includes its share of the bonds, so a formally empty shell has one too.", "What a shell has below the lowest energy that is counted, as in the 2s bands of N, O and F, is left out, so its count can be short.", "Energies are from the Fermi level, and states are counted down to −12 eV. A shell may have gaps between its marks, so its centre is a mean and needn't be a level. Weight in a distant band can pull a mark far out, and the centre too.", "Densities of states are of both spins, and are converged to about 5%, except beside narrow peaks and in dips. Those at the Fermi level are averaged over about 0.1 eV, so beside a steep edge they take in its tail.", "The rest of the states lies in shells that aren't named, such as most elements' outer s, or in no orbital, as between the atoms. Most metals' empty p shells aren't projected on, so their neighbours' counts and shares take in part of that weight.", "The empty d shell of Sr is projected on for the shares, and not for the counts.", "The d shell of Sr is wide enough to take in part of the neighbours' states, so its weight at the Fermi level can be too high.", "These states are calculated without spin–orbit coupling, which would split Se 4p.", "The remaining notes are on the crystal's structure and ground state.", "r²SCAN binds monovalent Cu in oxides too weakly against divalent Cu and the metal, by about 0.1 eV for each Cu atom in our test against measurement. So it makes Cu₂O unstable against CuO and Cu, though the real one is stable."], "caution": "The crystal's structure or ground state is in some doubt; see the notes after the results.", "structure": {"cell": {"a": 3.981, "c": 11.528}, "sites": [["Sr", "2b", "1/3", "2/3", 0], ["Cu", "2a", 0, 0, 0.2225], ["O", "2a", 0, 0, 0.058], ["Se", "2b", "1/3", "2/3", 0.2899]], "relaxed_in": "r²SCAN", "starting_structure": "a calculated one from the Alexandria database"}, "values": {"filled_shells": {"Cu 3d": {"electrons_per_atom": 9.5, "centre_eV": -2.41, "lower_mark_eV": -3.7, "upper_mark_eV": -0.6}, "O 2p": {"electrons_per_atom": 5.3, "centre_eV": -2.2, "lower_mark_eV": -3.8, "upper_mark_eV": -0.5}, "Se 4p": {"electrons_per_atom": 5.0, "centre_eV": -2.77, "lower_mark_eV": -4.6, "upper_mark_eV": -0.4}}, "states_at_the_fermi_level_per_eV_per_atom": 0.66, "mean_states_per_eV_per_atom_in_ranges_from_the_fermi_level": {"−1.5 to 0 eV": 0.95, "−0.3 to 0 eV": 0.96, "0 to 0.3 eV": 0.54, "0 to 1.5 eV": 0.17}, "shares_at_the_fermi_level_percent": {"Cu 3d": 38, "Se 4p": 37, "O 2p": 19, "Sr 4d": 3, "the rest": 3}, "states_at_the_fermi_level_per_eV_per_atom_of_its_element": {"Sr 4d": 0.071, "Cu 3d": 1.0, "O 2p": 0.5, "Se 4p": 0.98}}, "ground_state": {"method": "r²SCAN", "program": "our DFT code", "energy_above_hull_meV_per_atom": 104, "magnetic_order": "ferromagnetic", "kind_of_order_is_decided_in_this_method": false}, "notes_on_the_results": {"notes": ["Within 1.5 eV of the Fermi level the density of states, per eV and atom and averaged over about 0.1 eV, is highest (1.41) at the lower end of that range. Within 1.5 eV of the Fermi level it is lowest (0.000) at the upper end of that range.", "The remaining notes are on the crystal's structure and ground state.", "The magnetic order is undecided, since the lowest states are too close to rank with confidence. DFT often gives a metal weak moments that the real one lacks, so this one's may not be real."]}, "run_times": {"this_property": ["Our DFT code, r²SCAN single point with density of states, 2 runs (8 atoms, 300 k-points, 2,166-point k-mesh for the density of states, spin-polarised): 36 to 41 s each on 16 vCPUs (AMD EPYC).", "Of these, the runs added for the analysis of the shells (methods run: r²SCAN) used 11 vCPU-minutes.", "Of these, the runs added for the analysis of the Fermi level (methods run: r²SCAN) used 9.6 vCPU-minutes.", "A calculation may also rest on runs that weren't added for it."]}}